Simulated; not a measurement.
{"formula": "Ra2AcRuO6", "space_group": "C2/m", "property": "magnetocrystalline anisotropy and orbital moments", "method": {"name": "r²SCAN with spin–orbit coupling, in the projected form, by second variation", "program": "dft", "known_error": "On insulators with first-row d³ or high-spin d⁵ ions in our tests, it missed the measured anisotropy by up to 0.35 meV per magnetic atom. On eight of those in the DFT code, second variation missed by up to 0.13 meV, which was half of that crystal's measured value, and gave the wrong sign for one with a tiny anisotropy. r²SCAN has no unique form for spins that can tilt. On 60 random magnets with small cells, in the DFT code but with older PAW data and coarser k-meshes, the spin–orbit part in its multicollinear form, which we trust less, differed from the projected form's by a median of 21%, and had the other sign for 6. In the projected form, second variation came within 10% of self-consistent runs for 56 of the 58 of those that had both."}, "notes": ["These values belong to the calculated collinear order, which may well not be the real one, and another order would have others.", "With so heavy an element, second variation can be a third off a self-consistent result.", "With 4d and 5d ions we have set three insulators against measurements, whose sizes are uncertain by a factor of two or three. For SrRu₂O₆ and NaOsO₃ r²SCAN gave the measured easy axis, but a smaller size, by up to about five times, or fifteen with canting left out. For (NH₄)₂ReF₆, with rubidium standing in for its ammonium, it gave about twice the size that a powder's susceptibility suggests, and the other sign.", "The anisotropy is for 0 K, and includes the dipolar energy. We haven't tested the orbital moments against measurements.", "An element's sites are numbered as they come in the structure.", "The remaining notes are on the crystal's structure and ground state.", "Nearly all the compounds of Ra from which the hull is built are copies of like elements' compounds, so a missing competing phase is likelier than usual.", "The magnetic orders were compared without spin–orbit coupling, which is strong on Ru, and can change which is lowest.", "r²SCAN can choose the wrong magnetic order, or give one to a crystal that really has none."], "caution": "Some of these results are doubtful; see the notes after them.", "structure": {"cell": {"a": 10.72, "b": 6.178, "c": 6.223, "beta": 125.29}, "sites": [["Ra", "4i", 0.2487, 0, 0.7474], ["Ac", "2a", 0, 0, 0], ["Ru", "2d", 0, 0.5, 0.5], ["O", "4i", 0.2769, 0, 0.2424], ["O", "8j", 0.018, 0.2753, 0.2958]], "relaxed_in": "r²SCAN", "starting_structure": "a guess, made by putting other elements into another crystal's structure, with its cell estimated from like compounds, by learned potentials and a fit to DFT's volumes"}, "values": {"anisotropy_constant_MJ_per_m3": 0.014, "anisotropy_energy_meV_per_magnetic_atom": 0.014, "easy_axis": "[0.72 0 1]", "hard_axis": "[1 0 −4]", "direction_is_clear_of_the_known_error": false, "orbital_moments_μB": {"spins along [0.72 0 1]": {"Ru": -0.025, "O1": -0.003, "O2": 0.007}, "spins along b": {"Ru": -0.024, "O1": 0.007, "O2": 0.002}}}, "ground_state": {"method": "r²SCAN", "program": "dft", "energy_above_hull_meV_per_atom": 0, "magnetic_order": "antiferromagnetic"}, "notes_on_the_results": {"notes": ["In the calculated order, spins are opposed in 4/5 of the Ru–Ru pairs at 6.19 Å and in none at 6.22 Å. The real crystal's pattern can be another.", "Spin–orbit coupling is added to the collinear state by second variation. In r²SCAN the spin moments within atomic spheres are Ru ±1.63, O1 ±0.10, O2 ±0.10 μB. Without spin–orbit coupling, and on a rough k-mesh, the gap is about 1.3 eV.", "The easiest direction comes out as [0.72 0 1]. Spins along b cost 0.0145 meV per magnetic atom more, and along [1 0 −4], the hardest, 0.1312. The barrier between the first two is K = 0.0138 MJ/m³, to within about 0.0025 from the k-points and their smearing. K is less than semilocal functionals usually miss by in an insulator, so which direction is easier isn't settled.", "In meV per magnetic atom, the energy along b less that along [0.72 0 1] is made of +0.0228 from spin–orbit coupling in second variation and −0.0083 from the dipolar fields between the atoms (without a sample's shape). Half the change in each element's spin–orbit energy is Ra +0.0520, Ac −0.0320, Ru −0.0112, O +0.0050. That splits what two elements cause together equally between them, and would add up to the first part if second order were exact.", "Orbital moments are means over a site's atoms, projected on orthogonalised (Löwdin) atomic orbitals, in second variation, and positive where parallel to the atom's spin.", "The dipolar part is summed over the spin density of the run without spin–orbit coupling. It leaves out each atom's field on itself, taking an atom to be all the points that lie nearest to it. With touching spheres as the atoms, it would be −0.0084 meV per magnetic atom, in place of −0.0083.", "In its projected form, r²SCAN sees the spin density only along the direction that is being tested, so a tilt of the spins away from that direction has no exchange field.", "The finest k-mesh has 288 points, with a smearing of 0.05 eV. The directions are compared by their free energies at that smearing. The PAW data and the cutoff, of 594 eV, are the defaults of the DFT code.", "The remaining notes are on the crystal's structure and ground state.", "Without a U, the gap in r²SCAN of a compound with moments on an open d shell can be several times too narrow."]}, "run_times": {"this_property": ["r²SCAN single point (20 atoms, 36 k-points, spin-polarised): 18 s on 4 vCPUs (Intel Xeon).", "NumPy and SciPy, dipolar sum over the spin density: 10 s on 4 vCPUs (Intel Xeon).", "r²SCAN single point with force-theorem magnetic anisotropy, continued from the converged state (20 atoms, 36 k-points, 288-point k-mesh for the non-self-consistent bands, spin-polarised): 3.5 min on 4 vCPUs (Intel Xeon).", "Together these used 16 vCPU-minutes."]}}